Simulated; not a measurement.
{"formula": "Sn6TeSe5", "space_group": "C2/m", "property": "plasma frequency and Fermi velocity", "method": {"name": "r²SCAN+rVV10", "program": "The DFT code and BoltzTraP2 26.3.1", "known_error": "In our tests on 28 metals, its plasma frequencies missed the measured ones by 13% in the median and were mostly too high, most of all in the magnets Fe and FeSn, at 1.7 and 2.6 times the measured."}, "notes": ["The remaining notes are on the crystal's structure and ground state.", "The ground state's two gaps alone don't show whether spin–orbit coupling has inverted the bands."], "caution": "Some of these results are doubtful; see the notes after them.", "values": {"plasma_frequency_eV": null, "rms_fermi_velocity_1e5_m_per_s": null, "resistivity_times_mean_free_path_1e-16_ohm_m2": null}, "structure": {"cell": {"a": 7.384, "b": 12.852, "c": 7.402, "beta": 109.66}, "sites": [["Sn", "4i", 0.2566, 0, 0.7407], ["Sn", "8j", 0.2433, 0.328, 0.7463], ["Te", "2a", 0, 0, 0], ["Se", "2d", 0, 0.5, 0.5], ["Se", "4g", 0, 0.3306, 0], ["Se", "4h", 0, 0.1602, 0.5]], "relaxed_in": "r²SCAN+rVV10", "starting_structure": "a calculated one from the Alexandria database"}, "ground_state": {"method": "r²SCAN+rVV10", "program": "dft", "energy_above_hull_meV_per_atom": 44, "magnetic_order": "none"}, "notes_on_the_results": {"notes": ["The sums over the Fermi surface are at 300 K, without spin–orbit coupling. The plasma frequency is Drude's, unscreened. All electrons are taken to have one mean free path λ, which isn't calculated. Correlations that make electrons heavier are left out. The figures below failed a check, so they are only a guide, and aren't given as values.", "The plasma frequency is 0.49 eV along a, 0.47 along b and 0.46 normal to the ab plane, with a root mean square of 0.47. The root-mean-square velocity is 4.88 × 10⁵ m/s. On their own k-mesh, these sums have 0.010 states per eV and atom at the Fermi level.", "The resistivity times λ is 1100 × 10⁻¹⁶ Ω m² at 6° from a and 1200 across that direction, with a harmonic mean of 1200. A product of over 999 isn't given as a value, since it is only rough, and the k-mesh's noise can make it far too low.", "With under 0.02 states per eV and atom at the Fermi level the sums are unsure, since the k-meshes may miss or misjudge such small pockets of carriers. The valence and conduction bands overlap by next to nothing, if at all, so the number of carriers depends strongly on the temperature.", "These figures fail our check of the slopes at some points, where the interpolated ones are about 13% too shallow.", "The remaining notes are on the crystal's structure and ground state.", "The ground state's bands, in r²SCAN+rVV10, touch or overlap only slightly, and that functional can close a real gap."]}, "run_times": {"this_property": ["r²SCAN+rVV10 single point with band energies, 19 runs (12 atoms, 80 k-points): from 10 s (bands at 77 k-points) to 1.8 min (bands at 1,609 k-points) on 16 vCPUs, summing to 19 min.", "BoltzTraP2, band interpolation and Boltzmann transport, 4 runs (12 atoms): from 3 s (3 bands, 77 irreducible k-points) to 10 s (5 bands, 1,327 irreducible k-points) on 4 vCPUs (AMD EPYC), summing to 19 s.", "BoltzTraP2, band interpolation and Boltzmann transport, 2 runs (12 atoms, 5 bands): 2.6 min (4,069 irreducible k-points) and 5.9 min (11,263 irreducible k-points) on 32 vCPUs (Intel Xeon).", "Together these used 9.7 vCPU-hours."]}}